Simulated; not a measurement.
{"formula": "Mn3FeB4", "space_group": "Pm", "property": "surface energy and work function", "of": {"face": "(1 0 0)", "terminations": ["MnB, with MnB at 1.07 Å and FeB at 2.05 Å beneath it as cut", "MnB, with FeB at 1.07 Å beneath it as cut"]}, "method": {"name": "r²SCAN on a slab", "program": "dft", "known_error": "In our r²SCAN tests on four faces of Fe and Ni, work functions were 0.25 to 1.0 eV too low, and Fe's mean surface energy matched measurement; other magnets' are untested."}, "notes": ["The slab was started in the crystal's magnetic order, and no other was tried at the face.", "The surface stress is rough: in our test on one face of a metal, it went from 0.8 to 1.9 N/m with the mesh and the thickness.", "The moments are sizes, for each element's outermost atoms, however deep those lie. Each is within a sphere whose radius is about 0.4 of its atom's shortest bond, so a change in that bond at the face changes the value by that alone.", "The cut breaks 30.9 Mn–B (2.16 to 2.21 Å), 24.7 Mn–Mn (2.63 to 2.65 Å), 12.4 B–B (1.79 Å), 12.4 Mn–Fe (2.65 Å) and 6.2 Fe–B (2.16 Å) bonds per nm², for the two new faces together.", "The slab's two sides differ, so its energy and stress are their means, and any pair of numbers is in the order of the terminations.", "The slab is bare and stoichiometric. A learned potential (PET-OMat) chose its cut and starting positions, from which r²SCAN relaxed it, with its middle held. A reconstruction may have been missed, and no other thickness was tried.", "The remaining notes are on the crystal's structure and ground state.", "r²SCAN puts the magnetic metals Cr, Fe and Co too low in energy beside many of their compounds, so one that has been made can seem unstable, most of all where that element is among its competing phases.", "r²SCAN can give a metal moments that are too large, or that the real one lacks, and can choose the wrong order."], "structure": {"cell": {"a": 4.091, "b": 2.943, "c": 5.496, "beta": 90.03}, "sites": [["Mn", "1a", 0, 0, 0], ["Mn", "1a", 0.2561, 0, 0.4961], ["Mn", "1b", 0.4995, 0.5, 0.848], ["Fe", "1b", 0.7565, 0.5, 0.3484], ["B", "1a", 0.4948, 0, 0.1378], ["B", "1a", 0.7616, 0, 0.6402], ["B", "1b", 0.2639, 0.5, 0.2076], ["B", "1b", 0.9944, 0.5, 0.7077]], "relaxed_in": "r²SCAN", "starting_structure": "a calculated one from the Open Quantum Materials Database", "slab": {"atoms": 24, "thickness_A": 12.3, "surface_cell": {"a": 2.94, "b": 5.5, "gamma": 90.0}}}, "values": {"mean_surface_energy_J_per_m2": 2.86, "work_function_eV": [4.67, 4.6], "mean_tensile_surface_stress_averaged_over_directions_N_per_m": 2.4, "outer_atoms_move_out_from_slab_middle_A": [{"B": -0.11, "Mn": -0.01}, {"Mn": 0.04, "B": -0.12}], "moment_within_spheres_of_topmost_atoms_μB": [{"Mn": 2.74, "Fe": 1.85}, {"Mn": 2.89, "Fe": 2.16}], "their_moment_within_spheres_in_the_crystal_μB": [{"Mn": 2.23, "Fe": 2.01}, {"Mn": 2.02, "Fe": 2.01}]}, "ground_state": {"method": "r²SCAN", "program": "dft", "energy_above_hull_meV_per_atom": 3, "magnetic_order": "ferromagnetic"}, "notes_on_the_results": {"notes": ["Another cut of this face gives 2.95 J/m², as the mean of its two sides."]}, "run_times": {"this_property": ["The learned potential PET-OMat, first guess at the structure, which DFT may not use (8 atoms): 9 s on 4 vCPUs (AMD EPYC).", "The learned potential PET-OMat, screening and relaxations of candidate slabs, 3 runs (at most 96 atoms): from 48 s (1 face) to 4.5 min (15 faces) on 16 vCPUs (AMD EPYC), summing to 6.2 min.", "r²SCAN relaxation in a fixed cell, 5 runs (spin-polarised, cell with vacuum): from 38 s (16 atoms, 117 k-points, 5 steps) to 6.6 min (48 atoms, 52 k-points, 6 steps) on 16 vCPUs (Intel Xeon), summing to 14 min.", "r²SCAN single point, 9 runs (spin-polarised): from 57 s (8 atoms, 3,040 k-points) to 6.9 min (48 atoms, 98 k-points, cell with vacuum) on 16 vCPUs (Intel Xeon), summing to 23 min.", "Together these used 12 vCPU-hours.", "These runs were for 5 cuts of its faces together."]}}